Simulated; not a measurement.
{"formula": "Eu5Si3", "space_group": "I4/mcm", "property": "relaxed structure and formation energy", "method": {"name": "r²SCAN", "program": "dft", "known_error": "On alloys and other crystals with few anions or none in our tests, it missed measured formation enthalpies by 0.05 eV per atom and volumes by 1.5% on average. Its competing phases and elements may have used one too. Put on one zero, their energies agreed within 0.13 meV per atom in nine of ten, but about one magnetic run in fifty ended in another state."}, "notes": ["A learned potential took the relaxation's first steps, and DFT finished it. No distortion of lower symmetry was looked for, except any that an order of spins or orbitals brings, so the crystal may be unstable against one.", "The hull is built from a list of measured and predicted phases of these elements, in the same method. Most of those were relaxed by a learned potential and then loosely by DFT, which in a few left the potential's cell as it was.", "The states at the Fermi level are averaged over about 0.1 eV.", "A label such as Eu1 counts that element's sites, in the structure's order.", "r²SCAN puts Eu's filled 4f levels too high, which narrows the gap of a compound of divalent Eu or closes it, and its volume can be 5% too small.", "r²SCAN can choose the wrong magnetic order in a metal."], "values": {"formation_energy_eV_per_atom": -0.587, "energy_above_hull_meV_per_atom": 0, "cohesive_energy_eV_per_atom": 3.7, "band_gap_eV": 0.0, "states_at_fermi_level_per_eV_per_atom": 0.91, "unenhanced_sommerfeld_coefficient_mJ_per_K2_per_mol_of_atoms": 2.13, "density_g_per_cm3": 6.21, "volume_Å3_per_atom": 28.2, "magnetic_order": "ferromagnetic", "kind_of_order_is_decided_in_this_method": true, "net_moment_μB_per_formula_unit": 35.17, "dimensions_of_bonding": 3, "is_polar": false, "nearest_neighbours_Å": {"Si–Si": 2.42, "Eu–Si": 3.16}, "neighbours": {"Eu1": "6 Si (4 at 3.17 and 2 at 3.70 Å) and 8 Eu at 3.60 Å", "Eu2": "5 Si (2 at 3.16, 1 at 3.20 and 2 at 3.26 Å) and 4 Eu (1 at 3.47, 2 at 3.60 and 1 at 3.91 Å)", "Si1": "10 Eu (8 at 3.26 and 2 at 3.70 Å)", "Si2": "1 Si at 2.42 Å and 8 Eu (4 at 3.16, 2 at 3.17 and 2 at 3.20 Å)"}, "lowest_mixture_of_other_formulas": [{"formula": "Eu2Si", "space_group": "Pnma", "share_of_atoms": 0.75, "formation_energy_eV_per_atom": -0.529, "structure_is_from": "the Materials Project"}, {"formula": "EuSi", "space_group": "Cmcm", "share_of_atoms": 0.25, "formation_energy_eV_per_atom": -0.677, "structure_is_from": "the Materials Project"}], "energy_above_that_mixture_meV_per_atom": -22}, "structure": {"cell": {"a": 7.813, "c": 14.786}, "sites": [["Eu", "4c", 0, 0, 0], ["Eu", "16l", 0.1772, 0.6772, 0.1461], ["Si", "4a", 0, 0, 0.25], ["Si", "8h", 0.3906, 0.8906, 0]], "relaxed_in": "r²SCAN", "before_relaxation": {"source": "a calculated one from the Materials Project", "space_group": "I4/mcm", "cell": {"a": 7.826, "c": 14.9}, "sites": [["Eu", "4c", 0, 0, 0], ["Eu", "16l", 0.1776, 0.6776, 0.1459], ["Si", "4a", 0, 0, 0.25], ["Si", "8h", 0.3911, 0.8911, 0]]}}, "notes_on_the_results": {"notes": ["The formation energy is relative to distorted bcc Eu (antiferromagnetic in r²SCAN) and diamond Si.", "Another structure of this formula, one built by analogy with a form of Ba₅Si₃, in space group P4/ncc, is level with the crystal, and has nearly the same volume.", "The relaxed crystal is itself among the listed phases, one from the Materials Project, and the Materials Project or the COD lists a sample in its space group."]}, "run_times": {"relaxation_and_ground_state": ["r²SCAN single point (16 atoms, 3×3×3 k-mesh, spin-polarised): 21 s on 4 vCPUs (AMD EPYC).", "r²SCAN single point, 18 runs (spin-polarised): from 14 s (16 atoms, 5×5×5 k-mesh, light settings) to 5.5 min (32 atoms, 64 k-points, light settings) on 16 vCPUs (AMD EPYC), summing to 20 min.", "r²SCAN relaxation, 2 runs (spin-polarised, 5 steps): 28 s (16 atoms, 5×5×5 k-mesh) and 71 s (32 atoms, 75 k-points) on 16 vCPUs (AMD EPYC).", "r²SCAN single point with band energies, 2 runs (16 atoms, 200 k-points, spin-polarised): 22 s (bands at 7 k-points) and 36 s (bands at 61 k-points) on 16 vCPUs (AMD EPYC).", "Together these used 6.0 vCPU-hours."]}}